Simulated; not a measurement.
{"formula": "Co2P3O10", "space_group": "P-1", "property": "effective masses", "method": {"name": "r²SCAN+U without spin–orbit coupling or phonons, as the bare bands' conductivity masses, averaged over each edge's carriers at 300 K", "program": "The DFT code and BoltzTraP2 26.3.1"}, "notes": ["A carrier's mass is the harmonic mean over directions.", "The distance to the next band is the least at one k-point, among the states within 0.1 eV of the edge.", "The moments are held in their order, which a real crystal may have lost at 300 K. Another order, even of nearly the same energy, can halve or double a heavy mass.", "Values are capped at 50 mₑ. A heavier mass is only rough, and the interpolation's noise can make it far too light.", "These masses can depend strongly on the U, and with the same U two codes differed by a quarter in one of our tests. Real carriers in such a crystal may hop as small polarons, which are left out.", "Coordinates of k are in the reciprocal axes of the conventional cell.", "The remaining notes are on the crystal's structure and ground state.", "In our tests on oxides, the gap in r²SCAN with a U missed measured ones by 0.5 eV on average, and was about as often too wide as too narrow.", "r²SCAN+U can choose the wrong magnetic order, or give one to a crystal that really has none."], "caution": "Some of these results are doubtful; see the notes after them.", "values": {"electron_mass_mₑ": "over 50", "electron_masses_by_direction_mₑ": {"at 7° from the normal to the bc plane": 35, "at 7° from [011]": "over 50", "at 22° from [01−1]": "over 50"}, "electron_density_of_states_mass_mₑ": 22, "effective_density_of_conduction_states_at_300_K_per_cm3": 2.5e+21, "conduction_bottom_at": "Γ", "distance_to_the_next_conduction_band_of_its_spin_eV": 0.59, "hole_mass_mₑ": 37, "hole_masses_by_direction_mₑ": {"at 18° from [101]": 18, "at 18° from the normal to the ac plane": "over 50", "at 15° from a": "over 50"}, "hole_density_of_states_mass_mₑ": 13, "effective_density_of_valence_states_at_300_K_per_cm3": 1.1e+21, "valence_top_at": "zone-boundary point k = (0.5, −0.5, 0)", "distance_to_the_next_valence_band_of_its_spin_eV": 0.16}, "structure": {"cell": {"a": 7.734, "b": 7.763, "c": 9.861, "alpha": 88.29, "beta": 116.52, "gamma": 118.84}, "sites": [["Co", "2i", 0.2905, 0.284, 0.494], ["Co", "2i", 0.2945, 0.8152, 0.012], ["P", "2i", 0.1693, 0.5459, 0.2444], ["P", "2i", 0.1846, 0.9308, 0.2569], ["P", "2i", 0.2029, 0.0832, 0.7508], ["O", "2i", 0.0664, 0.1141, 0.8246], ["O", "2i", 0.0734, 0.6386, 0.8225], ["O", "2i", 0.0451, 0.8905, 0.627], ["O", "2i", 0.1621, 0.7286, 0.3086], ["O", "2i", 0.333, 0.5145, 0.3848], ["O", "2i", 0.2377, 0.5996, 0.1214], ["O", "2i", 0.2474, 0.9583, 0.1295], ["O", "2i", 0.3137, 0.2719, 0.7015], ["O", "2i", 0.3401, 0.1004, 0.3977], ["O", "2i", 0.3813, 0.0604, 0.898]], "relaxed_in": "r²SCAN+U (U = 2.3 eV on Co)", "starting_structure": "a calculated one from the Materials Project"}, "ground_state": {"method": "r²SCAN+U", "program": "dft", "energy_above_hull_meV_per_atom": 52, "magnetic_order": "antiferromagnetic", "kind_of_order_is_decided_in_this_method": false}, "notes_on_the_results": {"notes": ["Electrons, whose edge lies at Γ: 35.2 mₑ at 7° from the normal to the bc plane, 110 at 7° from [011] and 1000 at 22° from [01−1], with a harmonic mean of 79. Their density-of-states mass, with all bands and valleys, is 21.6 mₑ. At the edge's own wavevector, the next band of its spin lies 0.64 eV higher. Among the states within 0.1 eV of the edge, that vertical distance falls to about 0.59 eV.", "Holes, whose edge lies at the zone-boundary point k = (0.5, −0.5, 0): 18.1 mₑ at 18° from [101], 66 at 18° from the normal to the ac plane and 90 at 15° from a, with a harmonic mean of 36.9. Their density-of-states mass, with all bands and valleys, is 12.6 mₑ. At the edge's own wavevector, the next band of its spin lies 0.23 eV lower. Among the states within 0.1 eV of the edge, that vertical distance falls to about 0.16 eV.", "The gap of these bands, 0.51 eV, is well under HSE06's, 1.40, but HSE06 can overstate the gaps of such compounds, so either may be the nearer.", "The real crystal may be a metal, without these band edges.", "The remaining notes are on the crystal's structure and ground state.", "The crystal's relaxation moved far from the starting structure.", "Another structure of this formula, one from the Materials Project in space group P2_1/m, lies 26 meV per atom below the crystal."], "on_the_method": {"known_error": "We have no test on magnets or on bands as narrow as its electrons' and holes', whose masses depend strongly on the functional and the U, and whose real carriers often hop as small polarons."}}, "run_times": {"this_property": ["r²SCAN+U single point with band energies, 5 runs (30 atoms, 100 k-points, spin-polarised): from 66 s (bands at 1 k-point) to 3.5 min (bands at 320 k-points) on 16 vCPUs (AMD EPYC), summing to 12 min.", "BoltzTraP2, band interpolation and Boltzmann transport (30 atoms, 6 bands, 81 irreducible k-points): 4 s on 4 vCPUs (AMD EPYC).", "Together these used 3.3 vCPU-hours."]}}